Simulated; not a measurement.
{"pair": "Li–Ni", "atomic_numbers": [3, 28], "series": ["Short-range repulsion between Li and another atom", "Short-range repulsion between Ni and another atom"], "about": "The energy of two neutral atoms as they're pushed together, over that of the separate atoms in the same method. It sets how an ion scatters and slows in plasma etching, sputtering and implantation. Each value is that of the lowest electronic state found with the nuclei at rest. A real collision can be too fast to stay in that state, and can eject electrons, and in a solid the neighbours change the last few eV.", "method": "All-electron calculations in PySCF, spin-unrestricted, with scalar relativity (spin-free X2C), Gaussian nuclei, density fitting and no spin–orbit coupling. The basis is Dyall's uncontracted all-electron triple-zeta one, to which we added even-tempered diffuse functions, and d and f functions in its gaps. It has no counterpoise correction. Of the functionals, r²SCAN is the main one, and only ωB97M-V has a term for dispersion.", "search": "At each distance r²SCAN searched the spins and the numbers of filled σ, π, δ and φ orbitals, in the like double-zeta basis, with real orbitals and the symmetry C2v. It moved one electron at a time, tried the neighbouring distances' configurations and orbitals, and tried opposite spins on the two atoms. The other methods ranked up to twelve of its configurations within 2 eV of its lowest, in that basis. Its own lowest few and each of theirs were then run in the triple-zeta basis, where each method gives its lowest. They all start from r²SCAN's orbitals, so they can miss a state that it puts higher or lacks, as where Hartree–Fock would part the two spins further, or slide into another of the same symmetry. No solution's stability was tested, so one may be a saddle point, and too high. For each free atom, up to eight within 2 eV were run in every method. A d-block atom was also run from every high-spin filling of its s and d orbitals, and of their hybrids. Under about 100 eV, Hartree–Fock then made a like search of its own for the pair, and gives the lower of its two results. MP2 and CCSD(T) weren't run on that search's states.", "correlated_methods": "CCSD(T) is unrestricted MP2 in the triple-zeta basis, plus the difference between CCSD(T) and MP2 in the double-zeta one, without its highest empty orbitals. For the pair it's the lowest over the configurations that are lowest in r²SCAN, ωB97M-V or MP2. A run with an amplitude over 0.6 has broken down, and isn't counted, for the pair or for an atom. CCSD(T) also needs the same Hartree–Fock determinant in both bases. So under 100 eV it isn't given where a jump in the difference between their MP2 correlation energies suggests otherwise, as at about 0.2% of points. MP2 and CCSD(T) correlate all 31 electrons.", "formulas": "ZBL, Kr–C and Molière aren't calculations of this pair. They're the general screened Coulomb formulas that simulators of sputtering and implantation use, with the last two on Firsov's screening length, as in SDTrimSP's manual (Mutzke et al., report IPP 2019-02).", "numerical_checks": "A sample of 89 pairs was searched again, about twice as widely. Atoms with open d shells are the hardest to search, and there is one such atom in 39 of those pairs, and two in 14. Of the sample's 1845 distances, the second search was over 0.05 eV lower at 5 (at worst by 0.08 eV, for Mg–La at 2.2 Å, or 4% of its energy of 2.11 eV), and the first at 4 (at worst by 0.12 eV, for Br–Zr at 2 Å, or 7.1% of its energy of -1.67 eV). At 24 test geometries of 12 pairs, a much finer grid, exact integrals on the same density, and dropping fewer nearly dependent functions each moved r²SCAN's repulsion by at most 0.004 eV, and at most 0.7%.", "lab_check": "This sort of pair hasn't been checked against measurements, which we have only for pairs of noble gases. Pairs of noble gases missed our check against 26 curves of 14 pairs, which were fitted to the scattering of fast beams between 1954 and 1974, and mostly come from one review (Leonas, Sov. Phys. Usp. 15, 266 (1973)). At the middles of those curves, from 0.4 to 78 eV, r²SCAN's closest approach is off by a mean 5.4% (the mark was 5%, the signed mean is +3.7% and the worst 13%), CCSD(T)'s by 5.4% and the ZBL formula's by 9.7%. In its changes between pairs, of a mean 0.61 Å, r²SCAN is off by 21% (the mark was a third), with the right sign in 219 of the 222 over 0.1 Å.", "doubts": ["Some of these results are doubtful; see the notes after them."], "free_atoms_in_r²SCAN": {"Li": {"spin": 1, "highest_filled_level_eV": -3.26}, "Ni": {"spin": 2, "highest_filled_level_eV": -5.02}}, "energies_eV": [{"distance_Å": 0.07, "r²SCAN": 10359.1, "LDA": 10357.2, "PBE0": 10358.6, "ωB97M-V": 10359.9, "Hartree–Fock": 10362.0, "MP2": 10358.7, "CCSD(T)": 10358.6, "ZBL": 10410.4, "Kr–C": 10633.8, "Molière": 10119.6}, {"distance_Å": 0.1, "r²SCAN": 6078.6, "LDA": 6075.9, "PBE0": 6077.9, "ωB97M-V": 6078.9, "Hartree–Fock": 6081.2, "MP2": 6078.1, "CCSD(T)": 6077.9, "ZBL": 6113.1, "Kr–C": 6242.7, "Molière": 5958.8}, {"distance_Å": 0.125, "r²SCAN": 4254.3, "LDA": 4251.1, "PBE0": 4253.6, "ωB97M-V": 4254.7, "Hartree–Fock": 4257.0, "MP2": 4254.1, "CCSD(T)": 4253.8, "ZBL": 4271.2, "Kr–C": 4363.0, "Molière": 4172.8}, {"distance_Å": 0.15, "r²SCAN": 3117.6, "LDA": 3114.3, "PBE0": 3117.0, "ωB97M-V": 3118.0, "Hartree–Fock": 3120.4, "MP2": 3117.7, "CCSD(T)": 3117.3, "ZBL": 3131.7, "Kr–C": 3204.2, "Molière": 3068.9}, {"distance_Å": 0.2, "r²SCAN": 1803.3, "LDA": 1800.6, "PBE0": 1802.8, "ωB97M-V": 1803.6, "Hartree–Fock": 1805.4, "MP2": 1803.3, "CCSD(T)": 1802.8, "ZBL": 1847.7, "Kr–C": 1905.4, "Molière": 1831.6}, {"distance_Å": 0.25, "r²SCAN": 1107.5, "LDA": 1105.5, "PBE0": 1107.2, "ωB97M-V": 1107.7, "Hartree–Fock": 1108.9, "MP2": 1107.3, "CCSD(T)": 1106.7, "ZBL": 1181.4, "Kr–C": 1233.5, "Molière": 1195.6}, {"distance_Å": 0.3, "r²SCAN": 713.7, "LDA": 711.8, "PBE0": 713.3, "ωB97M-V": 713.8, "Hartree–Fock": 714.9, "MP2": 713.4, "CCSD(T)": 712.8, "ZBL": 796.7, "Kr–C": 843.9, "Molière": 830.0}, {"distance_Å": 0.35, "r²SCAN": 480.6, "LDA": 478.7, "PBE0": 480.3, "ωB97M-V": 480.7, "Hartree–Fock": 481.9, "MP2": 480.3, "CCSD(T)": 479.8, "ZBL": 558.6, "Kr–C": 600.2, "Molière": 602.7}, {"distance_Å": 0.4, "r²SCAN": 336.7, "LDA": 334.7, "PBE0": 336.4, "ωB97M-V": 336.9, "Hartree–Fock": 338.3, "MP2": 336.6, "CCSD(T)": 336.1, "ZBL": 403.6, "Kr–C": 439.4, "Molière": 452.5}, {"distance_Å": 0.45, "r²SCAN": 243.8, "LDA": 241.7, "PBE0": 243.6, "ωB97M-V": 244.1, "Hartree–Fock": 246.0, "MP2": 243.8, "CCSD(T)": 243.5, "ZBL": 298.9, "Kr–C": 329.0, "Molière": 348.6}, {"distance_Å": 0.5, "r²SCAN": 180.8, "LDA": 178.6, "PBE0": 180.7, "ωB97M-V": 181.2, "Hartree–Fock": 183.7, "MP2": 181.0, "CCSD(T)": 180.8, "ZBL": 225.8, "Kr–C": 250.8, "Molière": 273.8}, {"distance_Å": 0.6, "r²SCAN": 102.8, "LDA": 100.6, "PBE0": 102.8, "ωB97M-V": 103.3, "Hartree–Fock": 106.8, "MP2": 102.9, "CCSD(T)": 103.1, "ZBL": 135.3, "Kr–C": 152.4, "Molière": 176.4}, {"distance_Å": 0.7, "r²SCAN": 58.79, "LDA": 56.62, "PBE0": 58.93, "ωB97M-V": 59.26, "Hartree–Fock": 63.36, "MP2": 58.45, "CCSD(T)": 59.1, "ZBL": 85.29, "Kr–C": 96.92, "Molière": 118.2}, {"distance_Å": 0.8, "r²SCAN": 33.61, "LDA": 31.52, "PBE0": 33.82, "ωB97M-V": 34.06, "Hartree–Fock": 38.54, "MP2": 32.87, "CCSD(T)": 33.81, "ZBL": 55.83, "Kr–C": 63.91, "Molière": 81.3}, {"distance_Å": 0.9, "r²SCAN": 19.41, "LDA": 17.42, "PBE0": 19.68, "ωB97M-V": 19.84, "Hartree–Fock": 24.38, "MP2": 19.33, "CCSD(T)": 19.6, "ZBL": 37.63, "Kr–C": 43.37, "Molière": 56.98}, {"distance_Å": 1.0, "r²SCAN": 11.45, "LDA": 9.571, "PBE0": 11.76, "ωB97M-V": 11.87, "Hartree–Fock": 16.26, "MP2": 11.99, "CCSD(T)": 11.67, "ZBL": 25.97, "Kr–C": 30.13, "Molière": 40.49}, {"distance_Å": 1.1, "r²SCAN": 6.962, "LDA": 5.179, "PBE0": 7.294, "ωB97M-V": 7.367, "Hartree–Fock": 11.53, "MP2": 7.777, "CCSD(T)": 7.217, "ZBL": 18.26, "Kr–C": 21.33, "Molière": 29.09}, {"distance_Å": 1.2, "r²SCAN": 4.37, "LDA": 2.678, "PBE0": 4.715, "ωB97M-V": 4.757, "Hartree–Fock": 8.654, "MP2": 5.173, "CCSD(T)": 4.63, "ZBL": 13.05, "Kr–C": 15.34, "Molière": 21.07}, {"distance_Å": 1.3, "r²SCAN": 2.809, "LDA": 1.205, "PBE0": 3.147, "ωB97M-V": 3.17, "Hartree–Fock": 6.543, "CCSD(T)": 2.921, "ZBL": 9.46, "Kr–C": 11.17, "Molière": 15.38}, {"distance_Å": 1.4, "r²SCAN": 1.589, "LDA": 0.296, "PBE0": 1.713, "ωB97M-V": 1.678, "Hartree–Fock": 5.039, "MP2": 1.651, "CCSD(T)": 1.522, "ZBL": 6.943, "Kr–C": 8.221, "Molière": 11.29}, {"distance_Å": 1.5, "r²SCAN": 0.511, "LDA": -0.359, "PBE0": 0.634, "ωB97M-V": 0.593, "Hartree–Fock": 3.97, "CCSD(T)": 0.44, "ZBL": 5.153, "Kr–C": 6.103, "Molière": 8.332}, {"distance_Å": 1.6, "r²SCAN": -0.263, "LDA": -1.091, "PBE0": -0.144, "ωB97M-V": -0.19, "Hartree–Fock": 3.188, "CCSD(T)": -0.339, "ZBL": 3.865, "Kr–C": 4.562, "Molière": 6.176}, {"distance_Å": 1.8, "r²SCAN": -1.207, "LDA": -1.966, "PBE0": -1.101, "ωB97M-V": -1.158, "Hartree–Fock": 2.179, "CCSD(T)": -1.296, "ZBL": 2.237, "Kr–C": 2.594, "Molière": 3.432}], "closest_approach": {"about": "The turning point of a head-on collision with that energy in the centre-of-mass frame, by interpolating each method's energies.", "values": [{"energy_eV": 1, "distance_Å": {"r²SCAN": 1.452, "LDA": 1.319, "PBE0": 1.462, "ωB97M-V": 1.459, "MP2": 1.463, "CCSD(T)": 1.445, "ZBL": 2.12, "Kr–C": 2.152, "Molière": 2.233}, "formulas'_errors_in_%_of_r²SCAN's_distance": {"ZBL": 46.0, "Kr–C": 48.2, "Molière": 53.8}, "of_the_methods_but_Hartree–Fock": {"spread_in_%_of_r²SCAN's_distance": 9.9, "against_ZBL": "all stop the atoms closer together"}}, {"energy_eV": 3, "distance_Å": {"r²SCAN": 1.286, "LDA": 1.184, "PBE0": 1.31, "ωB97M-V": 1.311, "Hartree–Fock": 1.63, "MP2": 1.237, "CCSD(T)": 1.295, "ZBL": 1.691, "Kr–C": 1.748, "Molière": 1.846}, "formulas'_errors_in_%_of_r²SCAN's_distance": {"ZBL": 31.5, "Kr–C": 35.9, "Molière": 43.6}, "of_the_methods_but_Hartree–Fock": {"spread_in_%_of_r²SCAN's_distance": 9.9, "against_ZBL": "all stop the atoms closer together"}}, {"energy_eV": 10, "distance_Å": {"r²SCAN": 1.027, "LDA": 0.993, "PBE0": 1.033, "ωB97M-V": 1.035, "Hartree–Fock": 1.148, "MP2": 1.041, "CCSD(T)": 1.031, "ZBL": 1.282, "Kr–C": 1.336, "Molière": 1.44}, "formulas'_errors_in_%_of_r²SCAN's_distance": {"ZBL": 24.9, "Kr–C": 30.1, "Molière": 40.2}, "of_the_methods_but_Hartree–Fock": {"spread_in_%_of_r²SCAN's_distance": 4.7, "against_ZBL": "all stop the atoms closer together"}}, {"energy_eV": 30, "distance_Å": {"r²SCAN": 0.821, "LDA": 0.808, "PBE0": 0.822, "ωB97M-V": 0.823, "Hartree–Fock": 0.853, "MP2": 0.817, "CCSD(T)": 0.822, "ZBL": 0.96, "Kr–C": 1.001, "Molière": 1.091}, "formulas'_errors_in_%_of_r²SCAN's_distance": {"ZBL": 17.0, "Kr–C": 22.0, "Molière": 32.9}, "of_the_methods_but_Hartree–Fock": {"spread_in_%_of_r²SCAN's_distance": 1.8, "against_ZBL": "all stop the atoms closer together"}}, {"energy_eV": 100, "distance_Å": {"r²SCAN": 0.605, "LDA": 0.601, "PBE0": 0.605, "ωB97M-V": 0.606, "Hartree–Fock": 0.612, "MP2": 0.605, "CCSD(T)": 0.606, "ZBL": 0.664, "Kr–C": 0.693, "Molière": 0.744}, "formulas'_errors_in_%_of_r²SCAN's_distance": {"ZBL": 9.8, "Kr–C": 14.5, "Molière": 23.0}, "of_the_methods_but_Hartree–Fock": {"spread_in_%_of_r²SCAN's_distance": 0.8, "against_ZBL": "all stop the atoms closer together"}}, {"energy_eV": 300, "distance_Å": {"r²SCAN": 0.4174, "LDA": 0.4164, "PBE0": 0.4172, "ωB97M-V": 0.4175, "Hartree–Fock": 0.4183, "MP2": 0.4173, "CCSD(T)": 0.4171, "ZBL": 0.4493, "Kr–C": 0.4667, "Molière": 0.4807}, "formulas'_errors_in_%_of_r²SCAN's_distance": {"ZBL": 7.7, "Kr–C": 11.8, "Molière": 15.2}, "of_the_methods_but_Hartree–Fock": {"spread_in_%_of_r²SCAN's_distance": 0.3, "against_ZBL": "all stop the atoms closer together"}}, {"energy_eV": 1000, "distance_Å": {"r²SCAN": 0.2612, "LDA": 0.261, "PBE0": 0.2612, "ωB97M-V": 0.2612, "Hartree–Fock": 0.2613, "MP2": 0.2612, "CCSD(T)": 0.2611, "ZBL": 0.2705, "Kr–C": 0.2769, "Molière": 0.2736}, "formulas'_errors_in_%_of_r²SCAN's_distance": {"ZBL": 3.5, "Kr–C": 6.0, "Molière": 4.7}, "of_the_methods_but_Hartree–Fock": {"spread_in_%_of_r²SCAN's_distance": 0.1, "against_ZBL": "all stop the atoms closer together"}}, {"energy_eV": 3000, "distance_Å": {"r²SCAN": 0.1532, "LDA": 0.1532, "PBE0": 0.1532, "ωB97M-V": 0.1533, "Hartree–Fock": 0.1533, "MP2": 0.1532, "CCSD(T)": 0.1532, "ZBL": 0.1537, "Kr–C": 0.1558, "Molière": 0.152}, "formulas'_errors_in_%_of_r²SCAN's_distance": {"ZBL": 0.3, "Kr–C": 1.6, "Molière": -0.8}, "of_the_methods_but_Hartree–Fock": {"spread_in_%_of_r²SCAN's_distance": 0.1, "against_ZBL": "all stop the atoms closer together"}}]}, "momentum_transfer_cross_section": {"about": "The classical scattering integral of 1 − cos θ over the impact area, at that energy in the centre-of-mass frame, by our own quadrature. A calculated curve counts only where it's positive, so the pair's attraction is left out. The nuclear stopping is the energy that the moving atom loses to one at rest, integrated over the impact area, and so is that area times half its loss in a head-on collision. It's for the elements' mean masses, and leaves out electronic stopping.", "values": [{"energy_eV": 100, "area_Å²": {"r²SCAN": 1.41, "LDA": 1.39, "PBE0": 1.42, "ωB97M-V": 1.42, "MP2": 1.41, "CCSD(T)": 1.42, "ZBL": 1.78, "Kr–C": 1.93, "Molière": 2.27}, "formulas'_errors_in_%_of_r²SCAN's_area": {"ZBL": 25.5, "Kr–C": 36.6, "Molière": 60.8}, "nuclear_stopping": {"Li on Ni": {"energy_in_the_laboratory_eV": 112, "eV_Å²": {"r²SCAN": 29.9, "ZBL": 37.6}}, "Ni on Li": {"energy_in_the_laboratory_eV": 946, "eV_Å²": {"r²SCAN": 253.0, "ZBL": 318.0}}}}, {"energy_eV": 300, "area_Å²": {"r²SCAN": 0.729, "LDA": 0.725, "PBE0": 0.728, "ωB97M-V": 0.73, "MP2": 0.73, "CCSD(T)": 0.729, "ZBL": 0.854, "Kr–C": 0.926, "Molière": 1.03}, "formulas'_errors_in_%_of_r²SCAN's_area": {"ZBL": 17.1, "Kr–C": 27.0, "Molière": 41.1}, "nuclear_stopping": {"Li on Ni": {"energy_in_the_laboratory_eV": 335, "eV_Å²": {"r²SCAN": 46.3, "ZBL": 54.2}}, "Ni on Li": {"energy_in_the_laboratory_eV": 2837, "eV_Å²": {"r²SCAN": 391.0, "ZBL": 458.0}}}}, {"energy_eV": 1000, "area_Å²": {"r²SCAN": 0.301, "LDA": 0.3, "PBE0": 0.301, "ωB97M-V": 0.301, "MP2": 0.301, "CCSD(T)": 0.3, "ZBL": 0.335, "Kr–C": 0.356, "Molière": 0.362}, "formulas'_errors_in_%_of_r²SCAN's_area": {"ZBL": 11.3, "Kr–C": 18.4, "Molière": 20.2}, "nuclear_stopping": {"Li on Ni": {"energy_in_the_laboratory_eV": 1118, "eV_Å²": {"r²SCAN": 63.6, "ZBL": 70.8}}, "Ni on Li": {"energy_in_the_laboratory_eV": 9457, "eV_Å²": {"r²SCAN": 538.0, "ZBL": 599.0}}}}, {"energy_eV": 3000, "area_Å²": {"r²SCAN": 0.117, "LDA": 0.116, "PBE0": 0.117, "ωB97M-V": 0.117, "MP2": 0.117, "CCSD(T)": 0.116, "ZBL": 0.121, "Kr–C": 0.126, "Molière": 0.122}, "formulas'_errors_in_%_of_r²SCAN's_area": {"ZBL": 3.8, "Kr–C": 7.8, "Molière": 4.3}, "nuclear_stopping": {"Li on Ni": {"energy_in_the_laboratory_eV": 3355, "eV_Å²": {"r²SCAN": 73.9, "ZBL": 76.7}}, "Ni on Li": {"energy_in_the_laboratory_eV": 28372, "eV_Å²": {"r²SCAN": 625.0, "ZBL": 649.0}}}}]}, "electronic_states": {"about": "In r²SCAN. The screening is the energy as a share of the bare nuclei's repulsion. The spin is the excess of electrons with one spin over those with the other, or 2S. Where S² is well over S(S + 1), the determinant mixes several spin states, and its spin needn't be the true ground state's. Other methods' spins are given where their lowest configuration's differs. A dipole is positive if the second atom's end is. The next configuration's energy is over the lowest's, and is given only where one that was run lies within 1 eV. It has to differ in its numbers of σ, π, δ or φ electrons, or of doubly filled orbitals.", "values": [{"distance_Å": 0.07, "screening": 0.6, "electrons": "15 σ, 12 π, 4 δ", "spin": 1, "S²": 0.76, "highest_filled_level_eV": -3.53, "dipole_D": -0.56, "next_configuration_eV": 0.64, "starts_tried": 5}, {"distance_Å": 0.1, "screening": 0.503, "electrons": "15 σ, 12 π, 4 δ", "spin": 1, "S²": 0.76, "highest_filled_level_eV": -3.39, "dipole_D": -0.73, "next_configuration_eV": 0.55, "starts_tried": 6}, {"distance_Å": 0.125, "screening": 0.44, "electrons": "15 σ, 12 π, 4 δ", "spin": 1, "S²": 0.76, "highest_filled_level_eV": -3.32, "dipole_D": -0.77, "next_configuration_eV": 0.51, "starts_tried": 6}, {"distance_Å": 0.15, "screening": 0.387, "electrons": "15 σ, 12 π, 4 δ", "spin": 1, "S²": 0.76, "highest_filled_level_eV": -3.29, "dipole_D": -0.79, "next_configuration_eV": 0.52, "starts_tried": 6}, {"distance_Å": 0.2, "screening": 0.298, "electrons": "15 σ, 12 π, 4 δ", "spin": 1, "S²": 0.76, "highest_filled_level_eV": -3.27, "dipole_D": -0.86, "next_configuration_eV": 0.61, "starts_tried": 6}, {"distance_Å": 0.25, "screening": 0.229, "electrons": "15 σ, 12 π, 4 δ", "spin": 1, "S²": 0.75, "highest_filled_level_eV": -3.28, "dipole_D": -0.99, "next_configuration_eV": 0.74, "starts_tried": 6}, {"distance_Å": 0.3, "screening": 0.177, "electrons": "15 σ, 12 π, 4 δ", "spin": 1, "S²": 0.75, "highest_filled_level_eV": -3.29, "dipole_D": -1.15, "next_configuration_eV": 0.86, "starts_tried": 6}, {"distance_Å": 0.35, "screening": 0.139, "electrons": "15 σ, 12 π, 4 δ", "spin": 1, "S²": 0.75, "highest_filled_level_eV": -3.31, "dipole_D": -1.32, "next_configuration_eV": 0.97, "starts_tried": 6}, {"distance_Å": 0.4, "screening": 0.111, "electrons": "15 σ, 12 π, 4 δ", "spin": 1, "S²": 0.75, "highest_filled_level_eV": -3.34, "dipole_D": -1.47, "starts_tried": 6}, {"distance_Å": 0.45, "screening": 0.0907, "electrons": "15 σ, 12 π, 4 δ", "spin": 1, "S²": 0.75, "highest_filled_level_eV": -3.38, "dipole_D": -1.62, "starts_tried": 6}, {"distance_Å": 0.5, "screening": 0.0747, "electrons": "15 σ, 12 π, 4 δ", "spin": 1, "S²": 0.75, "highest_filled_level_eV": -3.42, "dipole_D": -1.78, "starts_tried": 6}, {"distance_Å": 0.6, "screening": 0.051, "electrons": "15 σ, 12 π, 4 δ", "spin": 1, "S²": 0.75, "highest_filled_level_eV": -3.48, "dipole_D": -2.17, "starts_tried": 6}, {"distance_Å": 0.7, "screening": 0.034, "electrons": "15 σ, 12 π, 4 δ", "spin": 1, "S²": 0.75, "highest_filled_level_eV": -3.52, "dipole_D": -2.59, "starts_tried": 6}, {"distance_Å": 0.8, "screening": 0.0222, "electrons": "15 σ, 12 π, 4 δ", "spin": 1, "S²": 0.75, "highest_filled_level_eV": -3.59, "dipole_D": -2.87, "starts_tried": 6}, {"distance_Å": 0.9, "screening": 0.0144, "electrons": "15 σ, 12 π, 4 δ", "spin": 1, "S²": 0.76, "highest_filled_level_eV": -3.74, "dipole_D": -2.9, "starts_tried": 8}, {"distance_Å": 1.0, "screening": 0.00947, "electrons": "15 σ, 12 π, 4 δ", "spin": 1, "S²": 0.76, "highest_filled_level_eV": -3.94, "dipole_D": -2.78, "starts_tried": 9}, {"distance_Å": 1.1, "screening": 0.00633, "electrons": "15 σ, 12 π, 4 δ", "spin": 1, "S²": 0.76, "highest_filled_level_eV": -4.15, "dipole_D": -2.62, "starts_tried": 16}, {"distance_Å": 1.2, "screening": 0.00434, "electrons": "15 σ, 12 π, 4 δ", "spin": 1, "S²": 0.76, "highest_filled_level_eV": -4.22, "dipole_D": -2.49, "next_configuration_eV": 0.96, "starts_tried": 14}, {"distance_Å": 1.3, "screening": 0.00302, "electrons": "15 σ, 12 π, 4 δ", "spin": 1, "S²": 0.76, "highest_filled_level_eV": -3.93, "dipole_D": -2.44, "next_configuration_eV": 0.3, "starts_tried": 20}, {"distance_Å": 1.4, "screening": 0.00184, "electrons": "16 σ, 12 π, 3 δ", "spin": 1, "S²": 0.76, "highest_filled_level_eV": -4.49, "dipole_D": -3.31, "next_configuration_eV": 0.21, "starts_tried": 17}, {"distance_Å": 1.5, "screening": 0.000634, "electrons": "16 σ, 12 π, 3 δ", "spin": 1, "S²": 0.76, "highest_filled_level_eV": -4.54, "dipole_D": -3.32, "next_configuration_eV": 0.49, "starts_tried": 17}, {"distance_Å": 1.6, "screening": -0.000348, "electrons": "16 σ, 12 π, 3 δ", "spin": 1, "S²": 0.77, "highest_filled_level_eV": -4.35, "dipole_D": -3.38, "next_configuration_eV": 0.53, "starts_tried": 15}, {"distance_Å": 1.8, "screening": -0.0018, "electrons": "16 σ, 12 π, 3 δ", "spin": 1, "S²": 0.77, "highest_filled_level_eV": -3.74, "dipole_D": -3.62, "next_configuration_eV": 0.46, "starts_tried": 15}]}, "convergence_with_the_basis": [{"distance_Å": 0.15, "r²SCAN_eV": {"double_zeta": 3125.4, "triple_zeta": 3117.6, "quadruple_zeta": 3116.6}, "triple_over_quadruple_in_%": 0.0}, {"distance_Å": 0.4, "r²SCAN_eV": {"double_zeta": 339.3, "triple_zeta": 336.7, "quadruple_zeta": 336.4}, "triple_over_quadruple_in_%": 0.1}, {"distance_Å": 0.8, "r²SCAN_eV": {"double_zeta": 33.98, "triple_zeta": 33.61, "quadruple_zeta": 33.61}, "triple_over_quadruple_in_%": 0.0}, {"distance_Å": 1.3, "r²SCAN_eV": {"double_zeta": 2.91, "triple_zeta": 2.809, "quadruple_zeta": 2.806}, "triple_over_quadruple_in_%": 0.1}], "against_VASP": {"about": "How close VASP's PAW files can come. These are other runs than those above: r²SCAN without spin and with Fermi smearing of 0.3 eV, for the pair and its atoms, so that both codes treat spin and occupations alike. The values are free energies. VASP had its PBE-made files, a cubic box of 11 Å and the stated cutoff. Its error is against PySCF with all electrons, and includes those of its frozen cores, its overlapping spheres, its cutoff and its box, and that of PySCF's basis. The box's reached 3.5% in tests with Cs, at 3 eV. VASP's error is given as a percentage only where the all-electron repulsion is over 3 eV. A null is a run that didn't converge or finish, as VASP's may not where its spheres overlap far.", "values": [{"distance_Å": 0.5, "all_electrons_eV": 180.6, "VASP_eV": {"Li and Ni at 400 eV": 57.01, "Li_sv and Ni_pv at 500 eV": 103.2, "Li_AE_GW and Ni_sv_GW at 900 eV": 305.0}, "error_in_%": {"Li and Ni at 400 eV": -68.4, "Li_sv and Ni_pv at 500 eV": -42.8, "Li_AE_GW and Ni_sv_GW at 900 eV": 68.9}}, {"distance_Å": 0.6, "all_electrons_eV": 102.6, "VASP_eV": {"Li and Ni at 400 eV": 28.79, "Li_sv and Ni_pv at 500 eV": -21.24, "Li_AE_GW and Ni_sv_GW at 900 eV": 154.6}, "error_in_%": {"Li and Ni at 400 eV": -72.0, "Li_sv and Ni_pv at 500 eV": -120.7, "Li_AE_GW and Ni_sv_GW at 900 eV": 50.6}}, {"distance_Å": 0.7, "all_electrons_eV": 58.67, "VASP_eV": {"Li and Ni at 400 eV": 14.09, "Li_sv and Ni_pv at 500 eV": -57.94, "Li_AE_GW and Ni_sv_GW at 900 eV": 77.47}, "error_in_%": {"Li and Ni at 400 eV": -76.0, "Li_sv and Ni_pv at 500 eV": -198.8, "Li_AE_GW and Ni_sv_GW at 900 eV": 32.0}}, {"distance_Å": 0.8, "all_electrons_eV": 33.49, "VASP_eV": {"Li and Ni at 400 eV": 7.023, "Li_sv and Ni_pv at 500 eV": -40.36, "Li_AE_GW and Ni_sv_GW at 900 eV": 39.26}, "error_in_%": {"Li and Ni at 400 eV": -79.0, "Li_sv and Ni_pv at 500 eV": -220.5, "Li_AE_GW and Ni_sv_GW at 900 eV": 17.2}}, {"distance_Å": 0.9, "all_electrons_eV": 19.28, "VASP_eV": {"Li and Ni at 400 eV": 4.108, "Li_sv and Ni_pv at 500 eV": -12.16, "Li_AE_GW and Ni_sv_GW at 900 eV": 20.81}, "error_in_%": {"Li and Ni at 400 eV": -78.7, "Li_sv and Ni_pv at 500 eV": -163.1, "Li_AE_GW and Ni_sv_GW at 900 eV": 8.0}}, {"distance_Å": 1.0, "all_electrons_eV": 11.3, "VASP_eV": {"Li and Ni at 400 eV": 3.117, "Li_sv and Ni_pv at 500 eV": 3.72, "Li_AE_GW and Ni_sv_GW at 900 eV": 11.74}, "error_in_%": {"Li and Ni at 400 eV": -72.4, "Li_sv and Ni_pv at 500 eV": -67.1, "Li_AE_GW and Ni_sv_GW at 900 eV": 3.9}}, {"distance_Å": 1.1, "all_electrons_eV": 6.766, "VASP_eV": {"Li and Ni at 400 eV": 2.701, "Li_sv and Ni_pv at 500 eV": 6.797, "Li_AE_GW and Ni_sv_GW at 900 eV": 7.029}, "error_in_%": {"Li and Ni at 400 eV": -60.1, "Li_sv and Ni_pv at 500 eV": 0.5, "Li_AE_GW and Ni_sv_GW at 900 eV": 3.9}}, {"distance_Å": 1.2, "all_electrons_eV": 4.094, "VASP_eV": {"Li and Ni at 400 eV": 2.256, "Li_sv and Ni_pv at 500 eV": 4.7, "Li_AE_GW and Ni_sv_GW at 900 eV": 4.32}, "error_in_%": {"Li and Ni at 400 eV": -44.9, "Li_sv and Ni_pv at 500 eV": 14.8, "Li_AE_GW and Ni_sv_GW at 900 eV": 5.5}}, {"distance_Å": 1.3, "all_electrons_eV": 2.395, "VASP_eV": {"Li and Ni at 400 eV": 1.647, "Li_sv and Ni_pv at 500 eV": 2.817, "Li_AE_GW and Ni_sv_GW at 900 eV": 2.559}}, {"distance_Å": 1.4, "VASP_eV": {"Li and Ni at 400 eV": 0.936, "Li_sv and Ni_pv at 500 eV": 1.442, "Li_AE_GW and Ni_sv_GW at 900 eV": 1.31}}, {"distance_Å": 1.5, "all_electrons_eV": 0.315, "VASP_eV": {"Li and Ni at 400 eV": 0.226, "Li_sv and Ni_pv at 500 eV": 0.454, "Li_AE_GW and Ni_sv_GW at 900 eV": 0.38}}, {"distance_Å": 1.6, "all_electrons_eV": -0.381, "VASP_eV": {"Li and Ni at 400 eV": -0.398, "Li_sv and Ni_pv at 500 eV": -0.293, "Li_AE_GW and Ni_sv_GW at 900 eV": -0.336}}]}, "notes_on_the_results": {"doubts": ["The free Ni atom was run several times, for different pairs, and ended in determinants within 0.001 eV of each other, which differ in how its open shell is filled. Their highest filled levels run from -5.02 to -4.99 eV, so that level is unsure by 0.6%.", "At 1, 1.1, 1.2, 1.3 Å a coupled-cluster amplitude is over 0.25, so one determinant describes the pair poorly, and MP2 and CCSD(T) are less sure there.", "At 1.3 Å MP2 is over 1.5 eV and over 10% from CCSD(T), so its second order isn't enough there."]}, "run_times": ["a free atom's levels in PySCF, in r²SCAN and then Hartree–Fock, to choose its frozen core, 2 runs (1 atoms): 3 to 14 s each on 16 vCPUs (AMD EPYC).", "all-electron runs of a free atom in PySCF: a search of its configurations in r²SCAN, and then LDA, PBE0, ωB97M-V, Hartree–Fock, MP2 and CCSD(T), 2 runs (1 atoms): 7 to 200 s each on 16 vCPUs (AMD EPYC).", "all-electron runs of the pair at each distance in PySCF: a search of its configurations in r²SCAN, and then LDA, PBE0, ωB97M-V, Hartree–Fock, MP2 and CCSD(T) (2 atoms): 2,265 s on 16 vCPUs (AMD EPYC).", "a search of the pair's configurations, in all-electron Hartree–Fock in PySCF (2 atoms): 262 s on 16 vCPUs (AMD EPYC).", "all-electron runs of a free atom in PySCF, from each high-spin filling of its s and d orbitals: r²SCAN, LDA, PBE0, ωB97M-V, Hartree–Fock, MP2 and CCSD(T) (1 atoms): 283 s on 16 vCPUs (Intel Xeon).", "all-electron r²SCAN single points without spin in PySCF, of the pair and its atoms (2 atoms): 74 s on 16 vCPUs (Intel Xeon)."]}